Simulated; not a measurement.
{"formula": "ZnBeO2", "space_group": "I-42d", "property": "relaxed structure and formation energy", "method": {"name": "r²SCAN", "program": "dft", "known_error": "On oxides and halides in our tests, it missed measured formation enthalpies by 0.07 eV per atom and volumes by 1% on average. Its competing phases and elements may have used any of our builds. Put on one zero, their energies agreed within 0.13 meV per atom in nine of ten, but about one magnetic run in fifty ended in another state."}, "notes": ["A learned potential took the relaxation's first steps, and DFT finished it. No distortion of lower symmetry was looked for, except any that an order of spins or orbitals brings, so the crystal may be unstable against one.", "The hull is built from a list of measured and predicted phases of these elements, in the same method. Most of those were relaxed by a learned potential and then loosely by DFT, which in a few left the potential's cell as it was.", "The formation energy is relative to hcp Zn, hcp Be and O₂ molecules.", "Our list of phases has no other structure of this formula, so none was compared.", "The relaxed crystal is itself among the listed phases, one from the Materials Project.", "The gap in r²SCAN is typically 20 to 30% too narrow, by our tests."], "values": {"formation_energy_eV_per_atom": -2.264, "energy_above_hull_meV_per_atom": 43, "cohesive_energy_eV_per_atom": 5.0, "band_gap_eV": 3.37, "gap_is_direct": true, "least_direct_gap_eV": 3.37, "density_g_per_cm3": 4.93, "volume_Å3_per_atom": 8.96, "magnetic_order": "none", "dimensions_of_bonding": 3, "is_polar": false, "nearest_neighbours_Å": {"Be–O": 1.66, "Zn–O": 1.97}, "neighbours": {"Zn": "4 O at 1.97 Å [ZnO₄ tetrahedron, angles 105 to 120°]", "Be": "4 O at 1.66 Å [BeO₄ tetrahedron]", "O": "2 Be at 1.66 Å (122° apart) and 2 Zn at 1.97 Å"}, "shortest_distances_of_other_pairs_Å": {"Zn–Zn": 2.91, "Zn–Be": 2.91, "Be–Be": 2.91}, "lowest_mixture_of_other_formulas": [{"formula": "BeO", "space_group": "P6_3mc", "share_of_atoms": 0.5, "formation_energy_eV_per_atom": -2.978, "structure_is_from": "the Materials Project"}, {"formula": "ZnO", "space_group": "P6_3mc", "share_of_atoms": 0.5, "formation_energy_eV_per_atom": -1.636, "structure_is_from": "the Materials Project"}], "energy_above_that_mixture_meV_per_atom": 43}, "structure": {"cell": {"a": 4.256, "c": 7.915}, "sites": [["Zn", "4a", 0, 0, 0], ["Be", "4b", 0, 0, 0.5], ["O", "8d", 0.312, 0.25, 0.125]], "relaxed_in": "r²SCAN", "before_relaxation": {"source": "a calculated one from the Materials Project", "space_group": "I-42d", "cell": {"a": 4.309, "c": 8.014}, "sites": [["Zn", "4a", 0, 0, 0], ["Be", "4b", 0, 0, 0.5], ["O", "8d", 0.3147, 0.25, 0.125]]}}, "notes_on_the_results": {"notes": ["Through its 4 O, Zn shares corners with 4 Zn (Zn–O–Zn 95°) and 8 Be. Through its 4 O, Be shares corners with 8 Zn and 4 Be (Be–O–Be 122°).", "No moments survive from a start with parallel spins.", "The band gap is direct, at Γ."]}, "run_times": {"relaxation_and_ground_state": ["The learned potential PET-MAD, first guess at the structure, which DFT may not use (8 atoms): 15 s on 4 vCPUs (AMD EPYC).", "r²SCAN single point, 2 runs (8 atoms): 5 s (128 k-points, spin-polarised) and 10 s (600 k-points) on 4 vCPUs.", "r²SCAN relaxation (8 atoms, 128 k-points, 5 steps): 3 s on 4 vCPUs (AMD EPYC 9R45).", "r²SCAN single point with band energies, 2 runs (8 atoms, 128 k-points): 4 s (bands at 3 k-points) and 5 s (bands at 90 k-points) on 4 vCPUs (AMD EPYC).", "Together these used 2.8 vCPU-minutes."]}}